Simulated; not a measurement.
{"formula": "Ag5Mn2Cl12", "space_group": "C2/m", "property": "orbital make-up of the electronic states", "method": {"name": "r²SCAN+U (U = 1.7 eV on Mn), with Löwdin's projections of the states", "program": "our DFT code", "known_error": "In our tests on eleven compounds of Cr to Ni, VASP's U, which acts on other orbitals than our DFT code's, gave the d states 1 to 9 points more of the valence edge, in one made the lowest empty state another band's, and moved the d states' centre up by up to 0.4 eV and the anion's p down by up to 0.6 in the five where those were compared, while another choice of orbitals often changes a share by 10 to 60% of itself."}, "notes": ["Our DFT code projects the states on free atoms' orbitals, made orthogonal by Löwdin's method, and our own script averages over energy, so counts and shares are approximate.", "A shell's centre is the mean energy of the middle 80% of its filled states, over all its element's atoms, and its marks are the means around their 10% and 90% points. Its count includes its share of the bonds, so a formally empty shell has one too.", "Energies are from the Fermi level, and states are counted down to −12 eV, or −17 for Cl 3p. A shell may have gaps between its marks, so its centre is a mean and needn't be a level. Weight in a distant band can pull a mark far out, and the centre too.", "The U lowers the filled states of the shell that it acts on and raises the empty ones, so these figures depend on its size.", "Densities of states are of both spins, and are converged to about 5%, except beside narrow peaks and in dips. Those at the Fermi level are averaged over about 0.1 eV, so beside a steep edge they take in its tail.", "The rest of the states lies in shells that aren't named, such as most elements' outer s, or in no orbital, as between the atoms. Most metals' empty p shells aren't projected on, so their neighbours' counts and shares take in part of that weight.", "The remaining notes are on the crystal's structure and ground state.", "r²SCAN+U can choose the wrong magnetic order, or give one to a crystal that really has none."], "caution": "The crystal's structure or ground state is in some doubt; see the notes after the results.", "values": {"filled_shells": {"Ag 4d": {"electrons_per_atom": 9.7, "centre_eV": -2.91, "lower_mark_eV": -4.6, "upper_mark_eV": -1.2}, "Mn 3d": {"electrons_per_atom": 5.2, "centre_eV": -3.15, "lower_mark_eV": -4.5, "upper_mark_eV": -1.0}, "Cl 3p": {"electrons_per_atom": 5.5, "centre_eV": -2.77, "lower_mark_eV": -4.7, "upper_mark_eV": -0.9}}, "states_at_the_fermi_level_per_eV_per_atom": 0.42, "mean_states_per_eV_per_atom_in_ranges_from_the_fermi_level": {"−1.5 to 0 eV": 0.78, "−0.3 to 0 eV": 0.54, "0 to 0.3 eV": 0.41, "0 to 1.5 eV": 0.1}, "shares_at_the_fermi_level_percent": {"Cl 3p": 59, "Ag 4d": 31, "Mn 3d": 8, "the rest": 2}, "states_at_the_fermi_level_per_eV_per_atom_of_its_element": {"Ag 4d": 0.5, "Mn 3d": 0.31, "Cl 3p": 0.4}}, "structure": {"cell": {"a": 14.008, "b": 7.178, "c": 9.12, "beta": 101}, "sites": [["Ag", "2a", 0, 0, 0], ["Ag", "4i", 0.285, 0, 0.7812], ["Ag", "4i", 0.3482, 0, 0.1629], ["Mn", "4h", 0, 0.2417, 0.5], ["Cl", "4i", 0.0458, 0, 0.3325], ["Cl", "4i", 0.4544, 0, 0.6616], ["Cl", "8j", 0.1291, 0.256, 0.0245], ["Cl", "8j", 0.1761, 0.2577, 0.6508]], "relaxed_in": "r²SCAN+U (U = 1.7 eV on Mn)", "starting_structure": "a calculated one from the Alexandria database"}, "ground_state": {"method": "r²SCAN+U", "program": "our DFT code", "energy_above_hull_meV_per_atom": 28, "magnetic_order": "ferrimagnetic"}, "notes_on_the_results": {"notes": ["Within 1.5 eV of the Fermi level the density of states, per eV and atom and averaged over about 0.1 eV, is highest (1.42) at the lower end of that range. Within 1.5 eV of the Fermi level it is lowest (0.000) at the upper end of that range.", "The remaining notes are on the crystal's structure and ground state.", "The crystal's relaxation moved far from the starting structure.", "The electrons with a U may settle in several states, and this is the lowest that a search found in this cell.", "The crystal comes out as a metal with its U, which suits insulators: a U favours moments, and an order of charges or orbitals that would open a gap can be missed."]}, "run_times": {"this_property": ["Our DFT code, r²SCAN+U single point with density of states (19 atoms, 144 k-points, 968-point k-mesh for the density of states, spin-polarised): 7.1 min on 16 vCPUs (Intel Xeon)."]}}